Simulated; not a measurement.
{"formula": "InGaCrF6", "space_group": "C2", "property": "electronic permittivity and Born charges", "method": {"name": "HSE06 perturbation theory, with the ions held, on the structure from r²SCAN+U (U = 1 eV on Cr), in its magnetic order", "program": "dft", "known_error": "In our tests of HSE06 on 15 magnetic insulators, beside four in which it gave no value or didn't finish, the electronic permittivity was typically 6% from the measured one, and no crystal's mean error was much over 10%, except in two compounds of Eu, whose values were 20 and 51% too high."}, "notes": ["The indices and the reflectance, at normal incidence, hold well below the gap and above the vibrations, and the polarisability is by Clausius and Mossotti's relation. A single permittivity is a mean over directions, and the single index and the reflectance follow from the mean electronic permittivity. The principal indices are listed lowest first, and the birefringence is their spread.", "Tensors have x along a and y in the plane of a and b, and a Born tensor is that of the atom at its site's listed position, with a row for each direction of the field. An element's sites are numbered in the structure's order.", "The structure's stability wasn't tested in HSE06.", "The remaining notes are on the crystal's structure and ground state.", "In our tests on five chlorides and bromides, the gap in r²SCAN with a U was up to 1.5 eV too narrow. We have tested no fluoride, whose gap may be several eV too narrow.", "r²SCAN+U can choose the wrong magnetic order, or give one to a crystal that really has none."], "caution": "The crystal's structure or ground state is in some doubt; see the notes after the results.", "values": {"electronic_permittivity": 2.46, "refractive_index": 1.57, "principal_refractive_indices": [1.561, 1.57, 1.574], "birefringence": 0.013, "reflectance_below_the_gap": 0.049, "electronic_polarisability_Å3_per_formula_unit": 11.7, "electronic_permittivity_tensor": [[2.45, 0, -0.01], [0, 2.48, 0], [-0.01, 0, 2.46]], "born_charges_e": [{"site": "In", "mean": 1.69, "tensor": [[1.34, 0, -0.07], [0, 1.52, 0], [-0.09, 0, 2.22]]}, {"site": "Ga", "mean": 3.14, "tensor": [[3.27, 0, -0.03], [0, 3.29, 0], [0.07, 0, 2.86]]}, {"site": "Cr", "mean": 2.19, "tensor": [[2.32, 0, 0.16], [0, 2.49, 0], [0.08, 0, 1.78]]}, {"site": "F1", "mean": -1.14, "tensor": [[-1.02, -0.07, -0.44], [-0.01, -1.33, 0], [-0.45, 0.03, -1.08]]}, {"site": "F2", "mean": -1.22, "tensor": [[-1.08, -0.03, 0.21], [0, -1.26, 0.57], [0.17, 0.57, -1.31]]}, {"site": "F3", "mean": -1.15, "tensor": [[-1.36, -0.17, 0.21], [-0.1, -1.06, -0.36], [0.24, -0.31, -1.04]]}]}, "structure": {"cell": {"a": 5.627, "b": 9.039, "c": 5.871, "beta": 91.45}, "sites": [["In", "2a", 0, 0, 0], ["Ga", "2b", 0, 0.3231, 0.5], ["Cr", "2b", 0, 0.6612, 0.5], ["F", "4c", 0.1215, 0.4872, 0.679], ["F", "4c", 0.1396, 0.1883, 0.7028], ["F", "4c", 0.2057, 0.8135, 0.6584]], "relaxed_in": "r²SCAN+U (U = 1 eV on Cr)", "starting_structure": "a calculated one from the Alexandria database"}, "ground_state": {"method": "r²SCAN+U", "program": "dft", "energy_above_hull_meV_per_atom": 84, "magnetic_order": "ferromagnetic", "kind_of_order_is_decided_in_this_method": false}, "notes_on_the_results": {"notes": ["The remaining notes are on the crystal's structure and ground state.", "The magnetic order is undecided, since the lowest states are too close to rank with confidence.", "The gap depends on the order: in r²SCAN+U and on the same k-points, another state, with opposed spins and no net moment, has a gap that is 0.11 eV wider."]}, "run_times": {"this_property": ["HSE06 single point (9 atoms, 32 k-points, spin-polarised): 59 s on 16 vCPUs (Intel Xeon).", "HSE06 DFPT permittivity and Born charges with their ground state (9 atoms, 32 k-points, further k-points of its own for the field's response, spin-polarised): 2.3 min on 16 vCPUs (AMD EPYC).", "Together these used 53 vCPU-minutes."]}}